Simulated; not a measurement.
{"formula": "Ti3Ta3B4", "space_group": "Amm2", "property": "plasma frequency and Fermi velocity", "method": {"name": "r²SCAN", "program": "The DFT code and BoltzTraP2 26.3.1", "known_error": "In our tests on 28 metals, its plasma frequencies missed the measured ones by 13% in the median and were mostly too high, most of all in the magnets Fe and FeSn, at 1.7 and 2.6 times the measured."}, "notes": ["BoltzTraP2 interpolated the bands from 283 irreducible k-points. The sums over the Fermi surface are at 300 K, without spin–orbit coupling. The plasma frequency is Drude's, unscreened. All electrons are taken to have one mean free path λ, which isn't calculated. Correlations that make electrons heavier are left out.", "These are the figures of the magnetic order that is given, and can change much with that order."], "caution": "The crystal's structure or ground state is in some doubt; see the notes after the results.", "structure": {"cell": {"a": 3.233, "b": 8.587, "c": 8.68}, "sites": [["Ti", "2a", 0, 0, 0], ["Ti", "4e", 0.5, 0.2482, 0.0718], ["Ta", "2a", 0, 0, 0.643], ["Ta", "4d", 0, 0.18, 0.3222], ["B", "2b", 0.5, 0, 0.2158], ["B", "2b", 0.5, 0, 0.4303], ["B", "4e", 0.5, 0.1059, 0.8214]], "relaxed_in": "r²SCAN", "starting_structure": "a calculated one from the Alexandria database"}, "values": {"plasma_frequency_eV": 4.21, "rms_fermi_velocity_1e5_m_per_s": 3.21, "resistivity_times_mean_free_path_1e-16_ohm_m2": 9.58, "lowest_plasma_frequency_eV": 3.95, "highest_plasma_frequency_eV": 4.64, "resistivity_times_mean_free_path_along_best_axis_1e-16_ohm_m2": 7.47, "resistivity_times_mean_free_path_along_worst_axis_1e-16_ohm_m2": 11.3, "spin_polarisation_of_current_percent": 6}, "ground_state": {"method": "r²SCAN", "program": "dft", "energy_above_hull_meV_per_atom": 27, "magnetic_order": "ferromagnetic", "kind_of_order_is_decided_in_this_method": false}, "notes_on_the_results": {"notes": ["The plasma frequency is 4.64 eV along a, 4.01 along b and 3.95 along c, with a root mean square of 4.21.", "The resistivity times λ is 7.47 × 10⁻¹⁶ Ω m² along a, 11.1 along b and 11.3 along c, with a harmonic mean of 9.58.", "The mean plasma frequency is 3.07 eV for the majority spin and 2.88 eV for the minority spin, which add in squares. In these sums the two spins have 0.35 and 0.44 states per eV and atom, with root-mean-square velocities of 3.53 and 2.94 × 10⁵ m/s. With one relaxation time, the current's spin polarisation is 6%, in favour of the majority spin.", "The remaining notes are on the crystal's structure and ground state.", "The magnetic order is undecided, since the lowest states are too close to rank with confidence. DFT often gives a metal weak moments that the real one lacks, so this one's may not be real."]}, "run_times": {"this_property": ["r²SCAN single point with band energies, 3 runs (10 atoms, 704 k-points, spin-polarised): from 30 s (bands at 283 k-points) to 39 s (bands at 320 k-points) on 16 vCPUs (AMD EPYC), summing to 1.8 min.", "BoltzTraP2, band interpolation and Boltzmann transport, 2 runs (10 atoms, 12 bands): 6 s (105 irreducible k-points) and 7 s (283 irreducible k-points) on 4 vCPUs (AMD EPYC).", "Together these used 29 vCPU-minutes."]}}